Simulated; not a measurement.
{"formula": "ScAuSn", "space_group": "F-43m", "property": "Mössbauer parameters", "of": {"nucleus": "119Sn"}, "method": {"name": "r²SCAN", "program": "dft", "known_error": "In our tests its isomer shifts missed 27 measured ones by 0.12 mm/s on average, and its splittings were typically a quarter off, and too large for tin(II)."}, "notes": ["The parameters are for atoms at rest.", "The isomer shift is against CaSnO₃ or SnO₂, from the density at the nucleus by a straight line that is fitted to measured shifts. How well it ranks similar crystals hasn't been tested.", "The values leave out spin–orbit coupling.", "The remaining notes are on the crystal's structure and ground state.", "In an intermetallic compound, boride, carbide or silicide of a transition metal, the gap in r²SCAN can be too wide as well as too narrow.", "With spin–orbit coupling a gap in r²SCAN is usually too narrow, so it needn't be nearer the real one than the gap without."], "values": {"sites": {"Sn": {"isomer_shift_mm_per_s": 1.64, "quadrupole_splitting_mm_per_s": 0}}}, "structure": {"cell": {"a": 6.464}, "sites": [["Sc", "4a", 0, 0, 0], ["Au", "4c", 0.25, 0.25, 0.25], ["Sn", "4b", 0.5, 0.5, 0.5]], "relaxed_in": "r²SCAN", "starting_structure": "a measured one from the Crystallography Open Database"}, "ground_state": {"method": "r²SCAN", "program": "dft", "energy_above_hull_meV_per_atom": 0, "magnetic_order": "none"}, "notes_on_the_results": {"notes": ["By Löwdin's projections, Sn's valence shell holds 1.51 s and 3.37 p electrons. These counts move charge from anions to cations, so they compare only between sites with like neighbours, and to about 0.03 electron. In a few test crystals an s electron was worth about +3.6 mm/s of shift, and a p electron −0.4."]}, "run_times": {"this_property": ["r²SCAN single point with electric field gradients (3 atoms, 8×8×8 k-mesh): 5 s on 4 vCPUs (Intel Xeon).", "r²SCAN single point (3 atoms, 8×8×8 k-mesh): 4 s on 4 vCPUs (Intel Xeon).", "Together these used 36 vCPU-seconds."]}}